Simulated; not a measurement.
{"formula": "K3AgPu2S6", "space_group": "C2/m", "property": "Bader charges", "method": {"name": "r²SCAN+rVV10, with Bader's analysis of the density", "program": "our DFT code", "known_error": "In our tests on over 100 crystals, our DFT code's and VASP's mean charges of an element differed by 0.01 e in the median, and by about 0.3 e at most, in perchlorates, where our DFT code's match a calculation with all the electrons."}, "notes": ["A Bader charge is not an oxidation state: in a salt it's usually smaller, and in an alloy it also counts how the atoms share the space.", "Our own script averages the atoms' charges, and gives any maximum of the density on a bond between two like atoms of a non-metal or metalloid to those atoms.", "The values leave out spin–orbit coupling.", "The remaining notes are on the crystal's structure and ground state.", "A partly filled 5f shell has several states in r²SCAN, and a calculation can end in one that is up to 0.1 eV per atom above the lowest, with another gap and another ranking of the magnetic orders.", "r²SCAN puts the filled 5f levels of plutonium too high and the empty ones too low, so the real gap may be much wider than r²SCAN's.", "r²SCAN+rVV10 can choose the wrong magnetic order, or give one to a crystal that really has none."], "caution": "The crystal's structure or ground state is in some doubt; see the notes after the results.", "values": {"mean_charges_e": {"K": 0.8, "Ag": 0.5, "Pu": 1.97, "S": -1.14}, "mean_basin_volumes_Å3": {"K": 20.6, "Ag": 20.5, "Pu": 18.8, "S": 30.6}}, "structure": {"cell": {"a": 7.006, "b": 11.98, "c": 7.57, "beta": 107.16}, "sites": [["K", "2a", 0, 0, 0], ["K", "4g", 0, 0.3432, 0], ["Ag", "2d", 0, 0.5, 0.5], ["Pu", "4h", 0, 0.1677, 0.5], ["S", "4i", 0.2188, 0, 0.7004], ["S", "8j", 0.2461, 0.3237, 0.707]], "relaxed_in": "r²SCAN+rVV10", "starting_structure": "a calculated one from the Alexandria database"}, "ground_state": {"method": "r²SCAN+rVV10", "program": "our DFT code", "energy_above_hull_meV_per_atom": 32, "magnetic_order": "ferromagnetic", "kind_of_order_is_decided_in_this_method": false}, "notes_on_the_results": {"notes": ["The remaining notes are on the crystal's structure and ground state.", "The ground state's moments on plutonium are the spins alone, without the orbital moments that spin–orbit coupling brings. The real moments on plutonium, and their order, may be quite different, or they may vanish.", "The magnetic order is undecided, since the lowest states are too close to rank with confidence."]}, "run_times": {"this_property": ["Our DFT code, r²SCAN+rVV10 single point with Bader charges (12 atoms, 192 k-points, spin-polarised): 14 min on 16 vCPUs (Intel Xeon)."]}}